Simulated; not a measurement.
{"formula": "InI", "space_group": "Cmcm", "property": "a calculation that gave no result", "of": "the electronic permittivity and Born charges in a chosen functional, on the same structure", "method": {"name": "the electrons' response, starting from the crystal as relaxed in r²SCAN+rVV10", "program": "our DFT code", "settings": {"functional": "hse06"}, "in_general": "Perturbation theory in the chosen functional, with no U, gives the electrons' response to a uniform field, with local fields and exchange and correlation. The structure and magnetic order stay the ground state's, so a difference between functionals is the electrons' alone. Against about 20 crystals' measurements, the mean permittivity in PBEsol was typically 10% high, in r²SCAN 4% high and in HSE06 2% off, more at narrow gaps. Our DFT code, or in a repeat VASP, gives the permittivity and the Born charges, and our own scripts impose the crystal's symmetry and the charges' sum rule, and take square roots for the indices."}, "notes": ["Its times may leave out other runs that it had begun."], "structure": {"cell": {"a": 4.831, "b": 12.653, "c": 4.711}, "sites": [["In", "4c", 0, 0.0995, 0.25], ["I", "4c", 0, 0.353, 0.25]], "relaxed_in": "r²SCAN+rVV10", "starting_structure": "a measured one from the Crystallography Open Database"}, "notes_on_the_results": {"notes": ["It was stopped before it finished."]}, "run_times": {"this_calculation": ["Our DFT code, HSE06 single point (4 atoms, 75 k-points): 68 s on 16 vCPUs (Intel Xeon).", "Our DFT code, HSE06 DFPT permittivity and Born charges with their ground state (4 atoms, 75 k-points): 23 min on 16 vCPUs (Intel Xeon).", "Our DFT code, HSE06 DFPT permittivity and Born charges with their ground state, unfinished (4 atoms, 256 k-points): 5.0 h on 16 vCPUs (AMD EPYC).", "Together these used 86 vCPU-hours."]}}